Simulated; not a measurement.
{"formula": "BaSrRhGa", "space_group": "R3m", "property": "one free layer's structure and bands, and the energy to peel it off the crystal", "method": {"name": "r²SCAN+rVV10", "program": "dft", "known_error": "In our tests its exfoliation energies lay within the wide scatter of measurements for three crystals and 35% under the one measurement for a fourth, and of gapless layers only graphene has been compared, whose work function it put 0.3 eV too low."}, "notes": ["The layer is polar, so its work functions are for its lower face and then its upper one, by the heights in its structure.", "The layer's values leave out spin–orbit coupling.", "The layer was relaxed with about 14 Å of vacuum between its images, keeping its symmetry, and wasn't tested for distortions or unstable vibrations. Its cell is converged to about 0.3% by its stress, with any steps made between relaxations in fixed cells.", "The space group and the ground state are the bulk crystal's, as are the sizes of the errors in the later notes, though their warnings about the method hold for the layer too."], "caution": "Some of these results are doubtful; see the notes after them.", "values": {"exfoliation_energy_meV_per_Å2": 40.3, "exfoliation_energy_meV_per_atom": 163, "layer_band_gap_eV": 0.0, "layer_states_at_fermi_level_per_eV_per_atom": 0.83, "layer_work_function_eV": [2.74, 2.8], "layer_step_in_vacuum_level_eV": 0.07, "layer_magnetic_order": "none", "layer_thickness_between_outermost_nuclei_Å": 4.11, "layer_strain_when_freed_percent": 1.3, "layer_spacing_in_the_crystal_Å": 8.47, "shortest_contact_between_layers_Å": 4.86}, "structure": {"free_layer": {"layer_group_in_its_standard_setting": "p3m1", "cell": {"a": 4.387, "b": 4.387, "gamma": 120.0}, "columns": ["element", "x", "y", "height_Å"], "atoms": [["Ba", 0.0, 0.0, -2.053], ["Sr", 0.0, 0.0, 2.053], ["Rh", 0.6667, 0.3333, 0.063], ["Ga", 0.3333, 0.6667, 0.1]], "relaxed_in": "r²SCAN+rVV10"}, "bulk_crystal": {"cell": {"a": 4.33, "c": 25.4}, "sites": [["Ba", "3a", 0, 0, 0], ["Sr", "3a", 0, 0, 0.1694], ["Rh", "3a", 0, 0, 0.7535], ["Ga", "3a", 0, 0, 0.4217]], "relaxed_in": "r²SCAN+rVV10", "starting_structure": "a calculated one from the Alexandria database"}}, "ground_state": {"method": "r²SCAN+rVV10", "program": "dft", "energy_above_hull_meV_per_atom": 37, "magnetic_order": "none"}, "notes_on_the_results": {"notes": ["Those differ slightly, which adds to the error of any difference between the runs, and can by itself fail a check.", "The shortest contact between the crystal's layers is Ba–Sr, which may be partly a chemical bond, unlike those in the van der Waals crystals of our tests."]}, "run_times": {"this_property": ["r²SCAN+rVV10 single point, 3 runs (4 atoms, 1,352 k-points): 46 to 49 s each on 4 vCPUs (AMD EPYC), summing to 2.4 min.", "r²SCAN+rVV10 single point (4 atoms, 1,352 k-points): 27 s on 16 vCPUs (AMD EPYC).", "r²SCAN+rVV10 single point, 4 runs (4 atoms, 169 k-points, cell with vacuum): from 20 s to 84 s (spin-polarised) on 4 vCPUs (AMD EPYC), summing to 3.4 min.", "r²SCAN+rVV10 relaxation in a fixed cell, 3 runs (4 atoms, 169 k-points, cell with vacuum): from 41 s (4 steps) to 45 s (3 steps) on 4 vCPUs (AMD EPYC), summing to 2.2 min.", "r²SCAN+rVV10 single point with band energies (4 atoms, 169 k-points, bands at 111 k-points, cell with vacuum): 15 s on 16 vCPUs (AMD EPYC).", "Together these used 43 vCPU-minutes."]}}